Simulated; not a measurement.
{"formula": "Ag3RhF6", "space_group": "C2/m", "property": "spin–orbit splittings at the band edges", "method": {"name": "r²SCAN with spin–orbit coupling", "program": "dft", "known_error": "In our tests on 11 semiconductors with no atom heavier than tellurium, r²SCAN's split-off energies were typically 5% under the measured ones (in Carrier and Wei, arXiv:cond-mat/0403409), while its gaps are usually too narrow, and its spin splittings have had only one test against measurement (Sakano et al., arXiv:1205.3005)."}, "notes": ["The bands, and so the gap, were made self-consistent with spin–orbit coupling, with no atom moved.", "The crystal has an inversion, which with time reversal keeps every level twofold, so no band's spins are split.", "The remaining notes are on the crystal's structure and ground state.", "r²SCAN puts Cu's and Ag's filled d levels too high, so such a compound's gap is typically 1 to 2 eV too narrow, and can close."], "structure": {"cell": {"a": 9.746, "b": 5.559, "c": 6.318, "beta": 126.3}, "sites": [["Ag", "2a", 0, 0, 0], ["Ag", "4i", 0.3005, 0, 0.8139], ["Rh", "2d", 0, 0.5, 0.5], ["F", "4i", 0.2717, 0, 0.4261], ["F", "8j", 0.0796, 0.2585, 0.7804]], "relaxed_in": "r²SCAN", "starting_structure": "a calculated one from the Alexandria database"}, "values": {"r²SCAN_gap_without_the_coupling_eV": 1.17, "r²SCAN_gap_with_the_coupling_eV": 1.14, "valence_top_at": "Γ", "conduction_bottom_at": "Γ", "valence_split_off_energy_eV": 0.15, "valence_spin_splitting_meV": 0, "valence_spin_splitting_coefficient_α_eV_Å": 0, "conduction_spin_splitting_meV": 0, "conduction_spin_splitting_coefficient_α_eV_Å": 0}, "ground_state": {"method": "r²SCAN", "program": "dft", "energy_above_hull_meV_per_atom": 0, "magnetic_order": "none"}, "notes_on_the_results": {"notes": ["Without the coupling, the valence edge at Γ has three levels within 229 meV. With it, the second pair of levels there lies 181 meV lower than the first, and the third 305 meV lower. That fits one threefold level which the crystal field has split, with a split-off energy of 151 meV, though the levels' orbitals weren't examined.", "Without the coupling, the conduction edge isn't a threefold level that lies clear of the other bands, so it gets no split-off energy."]}, "run_times": {"this_property": ["r²SCAN+SOC single point with band energies (10 atoms, 4×4×4 k-mesh, with a search for the band edges over many further k-points): 8 s on 16 vCPUs (AMD EPYC)."]}}